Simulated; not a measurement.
{"title": "Electromigration barriers: the Si vacancy on LuSi(010)", "crystal": {"formula": "LuSi", "structure": "CrB type", "space group": "Cmcm (63)", "r²SCAN conventional cell's edges in Å, and its angles": [4.135, 10.232, 3.748, 90.0, 90.0, 90.0]}, "face": "An ideal cut, bare and relaxed, with no search for a reconstruction or segregation. It has Lu outermost. Of this plane's 4 ideal cuts it's the lowest in r²SCAN, at the exact composition. Of the 5 densest lattice planes that were compared, this has the lowest r²SCAN surface energy, as the mean of a cut's two sides. Those cuts are all between whole layers. A face with only part of its top layer wasn't among them, and can be lower.", "method": "Plane-wave PAW DFT, in a periodic slab of 64 atoms, 7.8 Å thick, with its lowest layers held, about 15 Å of vacuum and a dipole correction, at the perfect crystal's lattice at 0 K, with no spin–orbit coupling or zero-point energy. The learned potential PET-MAD proposed the starting structures, and gives none of the values. Structures and vibrations are r²SCAN's, without spin, with 0.25 eV of Gaussian smearing and k-points about 0.21 Å⁻¹ apart. Energies are single points on an interpolated mesh that is twice as fine, extrapolated from 0.15 eV of smearing to none, each with a search for lower electronic and magnetic states at 0.28 Å⁻¹. PBEsol and RPBE take those structures, scaled to their own volumes of the crystal. The smooth cutoff's middle is 360 eV in r²SCAN and 360 eV in the others.", "lab_check": "This method missed its lab check. The main method differed from 11 measured barriers of a metal's own adatom, on faces of Al, Cu, Ir, Rh and W, by 22% on average (9 too high), and gave no value for 1 more. Our limit for passing is 20%. Vacancies, formation energies and compounds' faces are unchecked.", "our_tests": "In r²SCAN, on pure metals, larger slabs moved 47 defects' easiest barriers on average by 5% of their mean size (0.29 eV at most, and 8 by over 10%), their formation energies by 10% (0.22 eV, and 22), and 39 activation energies by 4% (0.28 eV, and 7). Denser k-points moved barriers and activation energies by under 1% on average, and δD's prefactor by up to twofold. Compounds' faces weren't tested so. A search can miss a lower form or route. ", "about": "As this defect travels it carries 1 Si atom the other way. A migration barrier is the highest saddle of the lowest route found on which the defect advances without end, over the lowest form that has the same atoms, which needn't lie on that route. How much it carries depends on its number too, so the activation energy adds its formation energy, with atoms taken from or given to the bulk. That is an effective energy at 300 °C, with the chemical potentials that the bulk's single defects set at the exact composition. δD is its number per area in equilibrium, with its vibrations' entropy, times its diffusion coefficient and an atom's volume, on a terrace with no steps or thermal expansion. Neither δD nor the activation energy is given where it forms for under 0.15 eV in this slab, since a face with so cheap a defect wouldn't stay as it was cut. Rates are from classical harmonic transition-state theory, with the forms in equilibrium with each other, and are poor for barriers under about 0.15 eV. All methods use r²SCAN's vibrations of all the free atoms, in which any mode under 0.4 THz counts as that, but for a saddle's unstable one. Diffusion is that of a walk on the listed hops. A hop with no prefactor of its own takes that of r²SCAN's limiting one, and a form with no vibrations of its own takes the entropy of r²SCAN's lowest. The walk's count of parallel paths can be threefold off. The temperatures stand for a working chip, an accelerated test and the hottest step in making its wiring, at zero pressure. The current's force isn't calculated here. Lengths are in Å, volumes in Å³, charges in e and moments in μB. Bader charges are rough, and are left out where the program found their basins unstable.", "search": {"about": "The potential tried hops of near atoms of either element into an empty site, and of two in a chain where one alone fell back. The defect had to stay within about 5 Å across, with at most three further misplaced atoms or empty sites, and no deeper than 1.6 Å. That width left out its displaced neighbours. It sought no saddle over 7 eV. r²SCAN screened the likely hops by single points, and refined the lowest routes by climbing-image elastic bands.", "on the potential": {"forms": 3, "elastic bands": 11}, "in r²SCAN": {"single points": 4, "relaxations": 1, "elastic bands": 3}}, "supercell": [[7.4968, -8.2702, 0.0], [7.4968, 8.2702, 0.0], [0.0, 0.0, 23.0]], "top layers of the clean face, in r²SCAN": {"Si": {"mean Bader charge": -1.41}, "Lu": {"mean Bader charge": 1.45}}, "forms, with energies over each method's lowest": [{"form": 1, "energy, eV": {"r²SCAN": 0.0, "PBEsol": 0.0, "RPBE": 0.0}, "in r²SCAN": {"parts": [{"part": "Si vacancy", "site's depth under the top": 0.5, "neighbours": {"Si": "2 at 2.41", "Lu": "4 at 2.80, 2 at 3.07"}, "neighbours in the perfect cell": {"Si": "2 at 2.50", "Lu": "4 at 2.83, 2 at 3.08"}, "neighbours' mean Bader charges": {"Si": -1.73, "Lu": 1.34}}], "structure": {"elements, in order": "Si8Lu8Si23Lu24", "positions": [[2.8113, 0.0, 7.1314], [6.5597, -4.1351, 7.1314], [6.5597, 0.0, 7.1314], [6.5597, 4.1351, 7.1314], [10.3081, -4.1351, 7.1314], [10.3081, 0.0, 7.1314], [10.3081, 4.1351, 7.1314], [14.0565, 0.0, 7.1314], [8.4339, -6.2027, 6.5], [4.6855, -2.0676, 6.5], [4.6855, 2.0676, 6.5], [12.1823, -2.0676, 6.5], [8.4339, -2.0676, 6.5], [8.4339, 2.0676, 6.5], [8.4339, 6.2027, 6.5], [12.1823, 2.0676, 6.5], [0.9371, 0.0043, 8.7291], [2.7711, 2.0678, 12.2971], [4.6829, -4.1344, 8.7216], [6.549, -2.0766, 12.2328], [4.6856, -2.0674, 13.8959], [4.6881, -0.0008, 8.7216], [6.5881, 2.0678, 12.1781], [4.7121, 2.0677, 13.7962], [4.6881, 4.1359, 8.7216], [6.5489, 6.2122, 12.2329], [12.1824, -2.0673, 13.8958], [8.434, -4.1394, 8.7291], [10.3189, -2.0765, 12.2328], [8.434, -2.1133, 13.8643], [8.4339, -0.0076, 8.7184], [10.2797, 2.0679, 12.1782], [8.434, 2.0678, 13.8271], [8.4339, 4.1428, 8.7184], [2.8219, -2.0581, 12.2331], [8.4336, 6.2489, 13.8643], [12.1797, -0.0007, 8.7216], [6.5999, -6.2024, 12.2974], [12.1556, 2.0679, 13.796], [2.8167, 2.0676, 9.3477], [0.9372, 0.0109, 11.5915], [2.8088, 0.0534, 14.3693], [6.5587, -2.0718, 9.3367], [4.6786, -4.1495, 11.5818], [6.5621, -4.1879, 14.3695], [6.5686, 2.0676, 9.3196], [4.6924, 0.0148, 11.5818], [6.5632, 0.0038, 14.3323], [6.5587, 6.207, 9.3367], [4.6926, 4.1207, 11.5817], [6.5631, 4.1315, 14.3324], [10.3091, -2.0718, 9.3367], [8.4338, -4.1457, 11.5916], [10.3057, -4.1883, 14.3693], [10.2991, 2.0676, 9.3196], [8.4339, -0.018, 11.578], [10.3046, 0.004, 14.3323], [2.8123, -2.0632, 9.3368], [8.4338, 4.1536, 11.5779], [10.3045, 4.1317, 14.3324], [6.5544, -6.2026, 9.3478], [12.1752, 0.015, 11.5817], [14.0588, 0.0535, 14.3694]]}}}], "hops, with energies likewise": [{"hop": 1, "from form": 1, "to form": 1, "moves": ["Si goes 3.8 Å, from Si's site to Si's site"], "saddle, eV": {"r²SCAN": 2.67, "PBEsol": 2.96, "RPBE": 2.42}, "r²SCAN Vineyard prefactor from form 1, THz": 190.0}, {"hop": 2, "from form": 1, "to form": 1, "moves": ["Si goes 4.04 Å, from Si's site to Si's site"], "saddle, eV": {"r²SCAN": 2.96, "PBEsol": 3.23, "RPBE": 2.6}, "r²SCAN Vineyard prefactor from form 1, THz": 38.0}], "directions": {"along [001]": {"the hops in one period of r²SCAN's route, each in some orientation and sense": [1], "limiting hop": {"r²SCAN": 1, "PBEsol": 1, "RPBE": 1}, "migration barrier, eV": {"r²SCAN": 2.67, "PBEsol": 2.96, "RPBE": 2.42, "spread": "0.54 eV, or 20% of their mean size"}, "activation energy, with its formation, eV": {"r²SCAN": 4.27, "PBEsol": 4.76, "RPBE": 3.86, "spread": "0.90 eV, or 21% of their mean size"}, "rates": {"r²SCAN unstable mode, i THz": 3.1, "r²SCAN Vineyard prefactor from form 1, in the fixed cell, THz": 190.0, "log10 of the passages over one such saddle each way, per second, over the number of defects in the lowest form": {"100 °C": {"r²SCAN": -21.7, "PBEsol": -25.7, "RPBE": -18.4, "spread": 7.3}, "300 °C": {"r²SCAN": -9.1, "PBEsol": -11.7, "RPBE": -7.0, "spread": 4.7}, "400 °C": {"r²SCAN": -5.7, "PBEsol": -7.9, "RPBE": -3.8, "spread": 4.1}}}, "log10 of the defect's own diffusion coefficient at 300 °C, in cm²/s": {"r²SCAN": -24.0, "PBEsol": -26.6, "RPBE": -21.8}, "log10 of δD, in cm³/s": {"100 °C": {"r²SCAN": -65.0, "PBEsol": -71.5, "RPBE": -59.6, "spread": 11.9}, "300 °C": {"r²SCAN": -44.9, "PBEsol": -49.1, "RPBE": -41.4, "spread": 7.7}, "400 °C": {"r²SCAN": -39.3, "PBEsol": -42.9, "RPBE": -36.3, "spread": 6.6}}, "limiting saddle, in r²SCAN": {"moving atoms": [{"element": "Si", "off the straight line": 2.33, "neighbours": {"Lu": "2 at 2.66"}, "Bader charge": -1.41, "moment": 0.62}], "structure": {"elements, in order": "Si8Lu8Si23Lu24", "positions": [[2.8113, 0.0, 7.1314], [6.5597, -4.1351, 7.1314], [6.5597, 0.0, 7.1314], [6.5597, 4.1351, 7.1314], [10.3081, -4.1351, 7.1314], [10.3081, 0.0, 7.1314], [10.3081, 4.1351, 7.1314], [14.0565, 0.0, 7.1314], [8.4339, -6.2027, 6.5], [4.6855, -2.0676, 6.5], [4.6855, 2.0676, 6.5], [12.1823, -2.0676, 6.5], [8.4339, -2.0676, 6.5], [8.4339, 2.0676, 6.5], [8.4339, 6.2027, 6.5], [12.1823, 2.0676, 6.5], [0.9343, 0.0003, 8.7245], [2.8111, 2.0676, 12.2625], [4.684, -4.1315, 8.7227], [6.5596, -2.0675, 12.2268], [4.6961, -2.0432, 13.8473], [4.6883, 0.0003, 8.7245], [6.4642, 2.0676, 12.3638], [2.8112, 2.0676, 16.1267], [4.6883, 4.1349, 8.7245], [6.5596, 6.2026, 12.2268], [12.1929, -2.092, 13.8474], [8.4311, -4.1354, 8.7245], [10.308, -2.0481, 12.2176], [8.4231, -2.0919, 13.8474], [8.4353, -0.0036, 8.7227], [10.308, 2.0675, 12.1621], [8.4314, 2.0675, 13.8179], [8.4353, 4.1388, 8.7227], [2.8112, -2.087, 12.2176], [8.4231, 6.227, 13.8474], [12.1808, -0.0036, 8.7227], [6.6551, -6.2027, 12.364], [12.1846, 2.0675, 13.8179], [2.8113, 2.0676, 9.3425], [0.9453, 0.0083, 11.58], [2.8112, 0.0507, 14.3961], [6.5597, -2.0675, 9.338], [4.7016, -4.1639, 11.582], [6.5695, -4.1516, 14.3826], [6.578, 2.0676, 9.3455], [4.6771, 0.0084, 11.58], [6.5496, 0.0166, 14.3826], [6.5597, 6.2027, 9.338], [4.6771, 4.1268, 11.5801], [6.5497, 4.1186, 14.3826], [10.3081, -2.0677, 9.3322], [8.4421, -4.1434, 11.58], [10.3079, -4.1858, 14.3962], [10.3081, 2.0676, 9.318], [8.4176, 0.0288, 11.582], [10.308, 0.0167, 14.3233], [2.8113, -2.0674, 9.3322], [8.4177, 4.1063, 11.582], [10.308, 4.1184, 14.3233], [6.5413, -6.2027, 9.3455], [12.1984, 0.0288, 11.5821], [14.0663, 0.0165, 14.3827]]}}}, "across [001]": {"the hops in one period of r²SCAN's route, each in some orientation and sense": [2], "limiting hop": {"r²SCAN": 2, "PBEsol": 2, "RPBE": 2}, "migration barrier, eV": {"r²SCAN": 2.96, "PBEsol": 3.23, "RPBE": 2.6, "spread": "0.64 eV, or 22% of their mean size"}, "activation energy, with its formation, eV": {"r²SCAN": 4.56, "PBEsol": 5.03, "RPBE": 4.04, "spread": "0.99 eV, or 22% of their mean size"}, "rates": {"r²SCAN unstable mode, i THz": 2.8, "r²SCAN Vineyard prefactor from form 1, in the fixed cell, THz": 38.0, "log10 of the passages over one such saddle each way, per second, over the number of defects in the lowest form": {"100 °C": {"r²SCAN": -26.3, "PBEsol": -30.1, "RPBE": -21.5, "spread": 8.6}, "300 °C": {"r²SCAN": -12.4, "PBEsol": -14.8, "RPBE": -9.3, "spread": 5.5}, "400 °C": {"r²SCAN": -8.6, "PBEsol": -10.6, "RPBE": -5.9, "spread": 4.7}}}, "log10 of the defect's own diffusion coefficient at 300 °C, in cm²/s": {"r²SCAN": -27.2, "PBEsol": -29.6, "RPBE": -24.0}, "log10 of δD, in cm³/s": {"100 °C": {"r²SCAN": -69.6, "PBEsol": -75.8, "RPBE": -62.6, "spread": 13.2}, "300 °C": {"r²SCAN": -48.1, "PBEsol": -52.1, "RPBE": -43.5, "spread": 8.6}, "400 °C": {"r²SCAN": -42.1, "PBEsol": -45.6, "RPBE": -38.3, "spread": 7.3}}, "limiting saddle, in r²SCAN": {"moving atoms": [{"element": "Si", "off the straight line": 2.29, "neighbours": {"Lu": "2 at 2.65"}, "Bader charge": -1.49, "moment": 0.38}], "structure": {"elements, in order": "Si8Lu8Si23Lu24", "positions": [[2.8113, 0.0, 7.1314], [6.5597, -4.1351, 7.1314], [6.5597, 0.0, 7.1314], [6.5597, 4.1351, 7.1314], [10.3081, -4.1351, 7.1314], [10.3081, 0.0, 7.1314], [10.3081, 4.1351, 7.1314], [14.0565, 0.0, 7.1314], [8.4339, -6.2027, 6.5], [4.6855, -2.0676, 6.5], [4.6855, 2.0676, 6.5], [12.1823, -2.0676, 6.5], [8.4339, -2.0676, 6.5], [8.4339, 2.0676, 6.5], [8.4339, 6.2027, 6.5], [12.1823, 2.0676, 6.5], [0.9371, 0.0181, 8.7274], [2.8177, 2.0729, 12.2962], [4.6771, -4.1351, 8.7201], [6.5531, -2.0728, 12.2962], [4.6016, -2.0433, 13.7972], [4.6855, 0.0, 8.7159], [6.6039, 2.0419, 12.1882], [4.7692, 2.0433, 13.7972], [4.6939, 4.1351, 8.7201], [6.6039, 6.2283, 12.1881], [12.266, -2.0433, 13.7972], [8.4339, -4.1351, 8.763], [10.3145, -2.0728, 12.2961], [8.4339, -4.1351, 16.1571], [8.4339, -0.0181, 8.7274], [10.2637, 2.0419, 12.1882], [8.4338, 1.9897, 13.8314], [8.4339, 4.1351, 8.7108], [2.7669, -2.0419, 12.1882], [8.4338, 6.2806, 13.8314], [12.1823, 0.0, 8.7159], [6.5531, -6.1974, 12.2962], [12.0984, 2.0433, 13.7973], [2.8162, 2.0764, 9.3537], [0.937, 0.0609, 11.588], [2.821, 0.0763, 14.3547], [6.5547, -2.0763, 9.3538], [4.6355, -4.1351, 11.5709], [6.4316, -4.1351, 14.4183], [6.5757, 2.0598, 9.3189], [4.6854, 0.0, 11.5643], [6.5497, -0.0762, 14.3547], [6.5757, 6.2104, 9.3189], [4.7353, 4.1351, 11.5709], [6.599, 4.1351, 14.313], [10.313, -2.0763, 9.3537], [8.4338, -4.1351, 11.6795], [10.4361, -4.1351, 14.4183], [10.292, 2.0598, 9.319], [8.4338, -0.0608, 11.588], [10.3178, -0.0763, 14.3547], [2.7952, -2.0598, 9.3189], [8.4338, 4.1351, 11.5621], [10.2685, 4.1351, 14.313], [6.5547, -6.1939, 9.3538], [12.1822, 0.0, 11.5643], [14.0466, 0.0763, 14.3547]]}}}}, "for reference, copper's vacancy on (111), calculated alike": {"migration barrier, eV": {"r²SCAN": 0.74, "PBEsol": 0.75, "RPBE": 0.63}, "activation energy, with its formation, eV": {"r²SCAN": 1.61, "PBEsol": 1.68, "RPBE": 1.35}}, "doubts": ["Some of these results are doubtful; see the notes after them."], "notes_on_the_results": {"doubts": ["The search found other magnetic states, lower by up to 0.10 eV in r²SCAN, 0.04 eV in PBEsol and 0.04 eV in RPBE. Their energies are used, but their structures weren't relaxed again. r²SCAN tends to overstate metals' magnetism.", "In r²SCAN the Si adatom on (010) forms for under 0.15 eV, so in equilibrium this face wouldn't stay as it was cut."]}, "run_times": ["r²SCAN relaxation of the crystal, and its stresses in each functional, in the DFT code (4 atoms): 109 s on 16 vCPUs (AMD EPYC).", "r²SCAN relaxation of the clean face in the DFT code (8 atoms): 22 s on 16 vCPUs (Intel Xeon).", "r²SCAN relaxation (64 atoms): 24 s on 16 vCPUs (AMD EPYC).", "r²SCAN single point, with a search for lower electronic states, in the DFT code (64 atoms): 575 s on 16 vCPUs (Intel Xeon).", "PBEsol single point, with a search for lower electronic states, in the DFT code (64 atoms): 187 s on 16 vCPUs (Intel Xeon).", "RPBE single point, with a search for lower electronic states, in the DFT code (64 atoms): 202 s on 16 vCPUs (Intel Xeon).", "r²SCAN vibrations in the DFT code (64 atoms): 426 s on 16 vCPUs (AMD EPYC).", "search for forms and paths on a learned potential (63 atoms): 226 s on 16 vCPUs (AMD EPYC).", "r²SCAN single points on proposed structures in the DFT code (63 atoms): 21 s on one H100.", "r²SCAN relaxation (63 atoms): 13 s on one H100.", "r²SCAN climbing-image elastic band in the DFT code (63 atoms): 2,009 s on 16 vCPUs (Intel Xeon).", "r²SCAN climbing-image elastic band in the DFT code, 2 runs (63 atoms): 35 to 37 s each on one H100.", "r²SCAN single point, with a search for lower electronic states, in the DFT code, 3 runs (63 atoms): 26 to 36 s each on one H100.", "PBEsol single point, with a search for lower electronic states, in the DFT code, 3 runs (63 atoms): 14 to 32 s each on one H100.", "RPBE single point, with a search for lower electronic states, in the DFT code, 3 runs (63 atoms): 21 to 40 s each on one H100.", "r²SCAN vibrations, for some of the atoms, in the DFT code, 6 runs (63 atoms): 60 to 89 s each on one H100."]}